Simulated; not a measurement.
{"material": "amorphous Ge₃₀Sn₉Te₆₁", "family": "infrared chalcogenide glasses", "design": {"base": "Te", "second": "Sn", "second_percent": 9, "third": "Ge", "third_percent": 30, "fourth": null, "fourth_percent": 0}, "nominal_atomic_percent": {"Ge": 30.0, "Sn": 9.0, "Te": 61.0}, "method": "One cell of this glass, which learned potentials quenched from the melt and DFT then relaxed. One cell's values scatter about the glass's. The melts were cooled under a load, which was chosen to bring six trial glasses near their measured densities. So fast a quench leaves more disorder than a real glass has, and the composition may really crystallise or unmix. VASP then calculated the cells in r²SCAN+rVV10 at one k-point, without spin. A cell counts as relaxed if no force is over 0.15 eV/Å. A learned potential proposes how the ions follow a strain or a field, and directions in which it slides are pinned. That can leave one cell's modulus a fifth too high. The moduli are Voigt's averages, an upper bound. Neighbours are counted within 0.4 Å of the sum of their covalent radii but not across four-membered rings, and their means are over the atoms. The mean bond length averages each kind of bond's median. The formation energy is from the elements' crystals and molecules, whose runs had their own cutoff and k-meshes, with no correction. The electrons' responses are plain r²SCAN's. The spectrum is of independent electrons on a finer mesh, with the empty bands raised by HSE06's shift. Tauc's line is fitted where α is 100,000 to 400,000 per cm. The index is at 1550 nm, from that spectrum alone. The index leaves out the defects' absorption, below the Tauc gap or under 0.25 eV in r²SCAN. A nearly gapless cell's index can be a fifth from the others'.", "check_against_measurements": {"summary": "Against measurements on chalcogenide films and glasses, this method's mean error, and its root-mean-square error in a change, were: density 3% low and 4% (32 cases, and 1 with no value); Young's modulus 14% low and 20% (32 cases); index 7% high and 11% (18 cases); dielectric constant κ 4% high and 24% (8 cases, and 2 with no value); Tauc gap 22% low and 29% (27 cases). Over amorphous materials of all sorts, they were 1% high and 2% for 50 bond lengths, and 1% high and 13% for 53 coordination numbers. Between like materials the Tauc gap did no better than predicting no change. There were too few cases to judge dielectric constant κ. No formation energy or thermal conductivity was compared.", "properties": {"density": {"bar": "met", "least_change_taken_as_resolved": "10%"}, "Young's modulus": {"bar": "missed, with an error in a change of 20%, against a bar of 13% and 44% for predicting no change", "least_change_taken_as_resolved": "22%"}, "refractive index": {"bar": "missed, with an error in a change of 11%, against a bar of 3.5% and 22% for predicting no change", "least_change_taken_as_resolved": "13%"}, "mean bond length": {"bar": "missed, with an error in a change of 2.7% among films, against a bar of 2% and 22% for predicting no change", "least_change_taken_as_resolved": "4%"}, "mean coordination number": {"bar": "missed, with an error in a change of 13% (15% among films), against a bar of 10% and 69% for predicting no change", "least_change_taken_as_resolved": "17%"}}, "failed": {"Tauc gap, between like materials": "an error in a change of 29%, against a bar of 9% and 24% for predicting no change"}}, "atoms_in_the_cell": {"Ge": 30, "Sn": 9, "Te": 61}, "density_g_per_cm3": 5.622, "youngs_modulus_gpa": 25.175, "mean_coordination": 2.72, "mean_bond_length_angstrom": 2.768, "formation_energy_ev_per_atom": 0.013, "bulk_modulus_gpa": 19.182, "shear_modulus_gpa": 9.824, "failures": [], "structure_from_the_learned_potential": {"cubic_cell_side_angstrom": 14.733, "positions_angstrom": {"Ge": [[5.16, 12.391, 3.451], [12.68, 7.902, 10.68], [7.009, 6.122, 3.55], [12.631, 14.611, 7.396], [1.944, 9.323, 12.663], [8.602, 14.349, 10.653], [9.839, 8.138, 7.485], [1.958, 11.071, 1.931], [8.129, 3.533, 11.107], [9.12, 4.702, 7.221], [1.862, 4.498, 5.673], [13.211, 6.444, 6.72], [3.305, 0.254, 10.961], [9.429, 8.919, 3.784], [1.446, 6.69, 12.273], [10.457, 12.813, 0.401], [4.596, 3.355, 3.284], [12.753, 10.105, 7.797], [7.963, 2.222, 3.22], [9.27, 7.276, 0.416], [3.776, 13.751, 0.255], [11.407, 0.618, 3.153], [8.062, 8.318, 10.857], [2.287, 14.191, 8.671], [8.411, 12.747, 3.731], [5.063, 11.219, 11.621], [2.965, 8.345, 4.345], [4.916, 1.741, 9.783], [6.074, 3.804, 14.698], [5.684, 10.453, 4.998]], "Sn": [[1.276, 4.713, 1.749], [11.762, 13.624, 11.734], [1.643, 3.794, 9.845], [12.737, 6.499, 13.822], [4.855, 8.851, 8.977], [9.985, 3.196, 14.035], [12.752, 9.809, 0.288], [12.846, 11.848, 4.363], [8.6, 0.792, 7.08]], "Te": [[9.765, 1.991, 9.772], [0.952, 6.611, 4.365], [5.25, 7.832, 5.486], [9.638, 0.43, 1.204], [3.675, 9.121, 1.974], [4.255, 11.391, 7.015], [11.059, 2.679, 6.598], [7.451, 7.071, 8.526], [11.558, 7.274, 1.919], [10.716, 11.029, 2.275], [10.876, 9.953, 9.6], [14.468, 0.694, 5.418], [9.403, 5.491, 12.186], [5.596, 7.568, 11.774], [4.11, 5.125, 6.933], [6.37, 14.289, 4.786], [1.976, 10.27, 5.809], [7.428, 8.523, 1.975], [12.525, 4.225, 0.889], [5.513, 9.636, 13.639], [14.084, 12.27, 7.18], [11.179, 5.981, 8.533], [2.311, 2.417, 4.108], [2.677, 13.2, 3.307], [2.809, 10.698, 10.448], [1.439, 0.964, 12.685], [14.539, 13.244, 10.878], [13.891, 14.411, 2.888], [2.617, 6.468, 8.844], [14.63, 3.964, 7.291], [7.037, 10.855, 9.953], [4.187, 5.555, 1.993], [11.996, 9.127, 5.508], [6.399, 14.463, 9.046], [6.41, 3.556, 5.147], [14.648, 0.792, 9.247], [11.27, 3.13, 3.882], [3.445, 4.927, 12.468], [12.913, 12.915, 14.391], [6.1, 4.097, 9.599], [1.831, 11.923, 14.241], [8.919, 11.874, 13.247], [14.181, 5.175, 11.343], [7.384, 1.905, 13.003], [10.486, 13.881, 5.114], [14.416, 8.191, 8.534], [2.761, 2.923, 14.217], [12.075, 1.851, 12.174], [13.468, 1.796, 14.606], [14.622, 9.907, 2.95], [3.474, 1.658, 7.623], [5.699, 1.637, 1.636], [14.091, 9.881, 12.041], [10.157, 9.391, 13.401], [5.984, 12.303, 0.987], [0.673, 7.134, 0.098], [8.272, 4.463, 1.543], [9.91, 13.299, 8.501], [9.416, 6.262, 4.974], [5.101, 13.698, 12.48], [8.196, 10.715, 5.67]]}}, "structure_relaxed_by_dft": {"cubic_cell_side_angstrom": 14.825, "positions_angstrom": {"Ge": [[5.177, 12.47, 3.424], [12.706, 7.942, 10.756], [7.072, 6.14, 3.599], [12.737, 14.546, 7.299], [1.965, 9.404, 12.734], [8.757, 14.491, 10.645], [9.944, 8.144, 7.639], [1.919, 11.159, 1.996], [8.054, 3.56, 11.231], [9.204, 4.669, 7.286], [1.874, 4.547, 5.717], [13.294, 6.323, 6.792], [3.237, 0.254, 10.962], [9.536, 8.987, 3.816], [1.525, 6.792, 12.448], [10.415, 12.904, 0.367], [4.676, 3.398, 3.357], [12.808, 10.095, 7.82], [8.073, 2.268, 3.269], [9.478, 7.379, 0.403], [3.795, 13.884, 0.193], [11.464, 0.644, 3.075], [8.018, 8.289, 11.086], [2.213, 14.273, 8.626], [8.511, 12.803, 3.616], [5.047, 11.277, 11.717], [3.003, 8.363, 4.496], [4.884, 1.719, 9.744], [6.148, 3.781, 0.028], [5.759, 10.466, 4.904]], "Sn": [[1.423, 4.703, 1.793], [11.8, 13.854, 11.774], [1.865, 3.971, 10.08], [12.852, 6.573, 13.96], [4.953, 8.975, 8.98], [9.965, 3.176, 14.124], [12.819, 9.934, 0.101], [12.933, 11.855, 4.353], [8.644, 0.789, 7.119]], "Te": [[9.766, 2.142, 9.82], [0.953, 6.665, 4.364], [5.373, 7.837, 5.539], [9.608, 0.473, 1.157], [3.657, 9.206, 2.105], [4.398, 11.462, 6.996], [11.112, 2.704, 6.609], [7.606, 7.129, 8.649], [11.693, 7.338, 1.935], [10.727, 11.065, 2.239], [10.948, 9.987, 9.666], [14.468, 0.831, 5.315], [9.203, 5.553, 12.479], [5.492, 7.604, 11.858], [4.122, 5.188, 6.969], [6.447, 14.295, 4.787], [2.053, 10.132, 6.173], [7.569, 8.461, 1.974], [12.458, 4.214, 0.811], [5.463, 9.67, 13.755], [14.23, 12.221, 7.281], [11.268, 5.921, 8.635], [2.369, 2.436, 4.158], [2.671, 13.152, 3.535], [2.806, 10.706, 10.463], [1.402, 0.992, 12.702], [14.597, 13.475, 10.975], [13.973, 14.57, 2.822], [2.71, 6.56, 8.925], [0.021, 4.003, 7.485], [7.095, 10.866, 10.123], [4.299, 5.584, 1.974], [12.085, 9.159, 5.489], [6.479, 14.544, 9.102], [6.506, 3.57, 5.216], [14.618, 0.815, 9.216], [11.462, 3.142, 3.906], [3.565, 5.041, 12.716], [12.883, 13.022, 14.405], [6.022, 4.107, 9.704], [1.796, 12.092, 14.412], [8.984, 12.053, 13.163], [14.374, 5.305, 11.38], [7.376, 1.843, 13.097], [10.489, 14.044, 5.048], [14.45, 8.15, 8.603], [2.798, 2.873, 14.32], [12.133, 2.047, 12.247], [13.559, 1.857, 14.669], [14.633, 9.939, 2.845], [3.47, 1.572, 7.55], [5.788, 1.627, 1.731], [14.2, 9.923, 12.051], [10.077, 9.475, 13.391], [5.977, 12.372, 0.944], [0.678, 7.142, 0.175], [8.391, 4.48, 1.6], [9.886, 13.343, 8.47], [9.472, 6.303, 5.015], [5.047, 13.798, 12.521], [8.307, 10.8, 5.581]]}}, "run_times": ["melt and quench on a learned NEP in LAMMPS, and an anneal on PET-MAD-S 1.6, 6 runs (100 atoms): 1,026 to 1,368 s each on 4 vCPUs (AMD EPYC).", "r²SCAN+rVV10 relaxation in VASP, 6 runs (100 atoms): 540 to 1,854 s each on 16 vCPUs (AMD EPYC, Intel Xeon).", "r²SCAN response to a field in VASP, with no result, 3 runs: 124 to 167 s each on 16 vCPUs (AMD EPYC).", "r²SCAN+rVV10 elastic constants in VASP, 6 runs (100 atoms): 1,029 to 1,962 s each on 16 vCPUs (AMD EPYC).", "HSE06 levels in VASP, 4 runs (100 atoms): 192 to 463 s each on 16 vCPUs (AMD EPYC).", "r²SCAN optical spectrum in VASP, 4 runs (100 atoms): 410 to 949 s each on 16 vCPUs (AMD EPYC, Intel Xeon).", "r²SCAN response to a field in VASP (100 atoms): 8,443 s on 16 vCPUs (AMD EPYC).", "r²SCAN+rVV10 force constants in VASP (100 atoms): 544 s on 16 vCPUs (Intel Xeon)."]}